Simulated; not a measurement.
{"formula": "YScV2O8", "space_group": "I-4m2", "property": "lattice thermal conductivity", "of": {"temperature_K": 300}, "method": {"name": "the phonons' Boltzmann equation with three-phonon, four-phonon and isotope scattering, and wave-like tunnelling between branches, on forces from r²SCAN", "program": "The DFT code, phono3py 4.13 and FourPhonon 1.3, with our own scripts for the force constants", "known_error": "In our test of r²SCAN near 300 K on 7 crystals with such strongly damped phonons, it was typically a factor of 1.4 from the measured value, and mostly too low."}, "notes": ["Y and Sc are ordered here on sites with like surroundings, over which a real sample may mix them at random. The conductivity is the ordered model's. Scattering by disorder is left out, so the disordered alloy's may be several times lower, above all where it mixes unlike masses.", "The conductivity is a mean over directions, for the perfect lattice as it is at 0 K, whether or not that survives to this temperature.", "The force constants were fitted to the forces in 118 randomly displaced supercells, with Born charges found by perturbation theory with r²SCAN.", "The strongest bonds set the cubic forces' share, which says little of a loosely held atom.", "The carriers' medians are weighted by the heat that each mode carries, and that of the free path needn't be the product of the other two. These medians follow whichever modes still carry the heat, so more scattering can raise them.", "Branches are counted from the lowest at each wavevector.", "The phonons' mesh has 686 wavevectors, and a listed mode's share of the heat is that of all its equivalent wavevectors together. The modes nearest Γ also stand for the longer waves that the mesh misses, so their shares, and those of the lowest frequencies, depend on the mesh. The four-phonon rates are sampled at random, so the lifetime and share of a mode that is scattered mostly that way can be far off.", "Tunnelling between branches is in the conductivity, and is left out of the shares of the heat and of the medians.", "An element's sites are numbered in the order in which the structure lists them.", "Wavevectors q are in the reciprocal axes of the conventional cell.", "The remaining notes are on the crystal's structure and ground state.", "In our tests on thirteen oxides of pentavalent V, the gap in r²SCAN was from 13% narrower than the measured one to 30% wider, and more often wider."], "caution": "Some of these results are doubtful; see the notes after them.", "structure": {"cell": {"a": 6.968, "c": 6.186}, "sites": [["Y", "2a", 0, 0, 0], ["Sc", "2c", 0, 0.5, 0.25], ["V", "2b", 0, 0, 0.5], ["V", "2d", 0, 0.5, 0.75], ["O", "8i", 0.1923, 0, 0.6717], ["O", "8i", 0.3169, 0, 0.0685]], "relaxed_in": "r²SCAN", "starting_structure": "a calculated one, made by putting other elements into a structure from the Materials Project or the Crystallography Open Database and relaxing it with the learned potential PET-OMat"}, "values": {"conductivity_W_per_m_K": 2.9, "conductivity_by_axis_W_per_m_K": {"a": 2.7, "b": 2.7, "c": 3.2}, "isotopically_pure_conductivity_W_per_m_K": 2.9, "conductivity_in_100_nm_grains_W_per_m_K": 2.6, "conductivity_by_axis_within_one_100_nm_grain_W_per_m_K": {"a": 2.4, "b": 2.4, "c": 3.0}, "frequency_below_which_heat_is_carried_in_100_nm_grains_cm-1": {"50%": 106, "90%": 338}, "percent_of_heat_by_the_lowest_three_branches_in_100_nm_grains": 54, "lattice_thermal_diffusivity_mm2_per_s": 1.2, "isochoric_heat_capacity_MJ_per_m3_K": 2.45, "heat_carriers": {"median_free_path_nm": 5.0, "median_speed_km_per_s": 3.0, "median_lifetime_ps": 1.4, "percent_of_heat_capacity_that_carries_half_the_heat": 1.8}, "frequency_below_which_heat_is_carried_cm-1": {"50%": 87, "90%": 321}, "percent_of_heat_by_frequency_cm-1": {"0 to 50": 17, "50 to 100": 37, "100 to 150": 16, "150 to 200": 11, "200 to 250": 4, "250 to 300": 4, "300 to 350": 4, "350 to 400": 3, "400 to 450": 0, "over 450": 5}, "percent_of_heat_by_branch": {"1": 25, "2": 17, "3": 17, "4": 4, "5": 2, "6": 4, "7 to 36": 31}, "modes_that_carry_the_most_heat": [{"branch": 1, "at": "q = (1/7, 0, 0)", "equivalent_wavevectors": 4, "frequency_cm-1": 17, "speed_km_per_s": 2.4, "lifetime_ps": 73, "percent_of_heat": 5.4}, {"branch": 3, "at": "q = (1/7, 0, 0)", "equivalent_wavevectors": 4, "frequency_cm-1": 54, "speed_km_per_s": 7.5, "lifetime_ps": 5.4, "percent_of_heat": 3.9}, {"branch": 3, "at": "q = (1/7, 1/7, 0)", "equivalent_wavevectors": 4, "frequency_cm-1": 65, "speed_km_per_s": 6.4, "lifetime_ps": 6.0, "percent_of_heat": 2.8}, {"branch": 2, "at": "q = (1/7, 0, 1/7)", "equivalent_wavevectors": 8, "frequency_cm-1": 49, "speed_km_per_s": 4.7, "lifetime_ps": 5.2, "percent_of_heat": 2.7}, {"branch": 3, "at": "q = (1/7, 0, 1/7)", "equivalent_wavevectors": 8, "frequency_cm-1": 79, "speed_km_per_s": 7.4, "lifetime_ps": 1.9, "percent_of_heat": 2.5}, {"branch": 1, "at": "q = (2/7, 1/7, 1/7)", "equivalent_wavevectors": 16, "frequency_cm-1": 60, "speed_km_per_s": 4.3, "lifetime_ps": 3.3, "percent_of_heat": 2.1}, {"branch": 3, "at": "q = (0, 0, 1/7)", "equivalent_wavevectors": 2, "frequency_cm-1": 68, "speed_km_per_s": 8.6, "lifetime_ps": 3.8, "percent_of_heat": 2.1}, {"branch": 2, "at": "q = (2/7, 1/7, 0)", "equivalent_wavevectors": 8, "frequency_cm-1": 58, "speed_km_per_s": 5.3, "lifetime_ps": 3.9, "percent_of_heat": 1.9}], "heat_capacity_weighted_anharmonic_linewidth_percent_of_frequency": 5.0, "cubic_forces_at_classical_thermal_displacements_percent_of_harmonic": 14, "four_phonon_percent_of_heat_carrying_phonons_scattering": 15, "tunnelling_percent_of_conductivity": 24}, "ground_state": {"method": "r²SCAN", "program": "dft", "energy_above_hull_meV_per_atom": 17, "magnetic_order": "none"}, "notes_on_the_results": {"notes": ["The conductivity would be 15% higher without four-phonon scattering, and unchanged in the relaxation-time approximation.", "Our own correction for the longest sound waves, which phono3py's mesh samples poorly, gives 8% of the conductivity.", "The grains' walls are taken to scatter every phonon. The conductivity in grains includes 0.69 W/(m K) of tunnelling, which was calculated again with the walls' scattering added to the modes' widths. The values by axis within one grain include tunnelling.", "Tunnelling isn't calculated again for the mean values without four-phonon scattering and with one isotope of each element, but is held at 0.69 W/(m K).", "By the fitted force constants, the lowest optical mode at Γ is 88 cm⁻¹, moving the atoms mostly perpendicular to c, with 100% of its kinetic energy on O (68% on O2 and 32% on O1); and the lowest mode of the waves that double the cell, at the zone-boundary point q = (0, 0, 1), is 70 cm⁻¹, moving the atoms mostly perpendicular to c, with 31% of its kinetic energy on V (18% on V2 and 13% on V1), 31% on O (19% on O2 and 12% on O1), 25% on Y and 13% on Sc. A mode can be low because its atoms are heavy, so these shares needn't show which atom is held most loosely.", "At 300 K its phonons are strongly damped. Heat then also shifts their frequencies, which is left out, and can change the value by a third or more.", "A separate calculation of its harmonic spectrum, by frozen waves, found no imaginary mode at its own wavevectors."]}, "run_times": {"this_property": ["Drawing of randomly displaced supercells: 2 s on 4 vCPUs (AMD EPYC).", "r²SCAN single point, 62 runs: from 10 s (36 atoms, 2×2×2 k-mesh) to 1.7 min (48 atoms, 2×2×2 k-mesh) on 4 vCPUs, summing to 26 min.", "r²SCAN single point, 60 runs: from 6 s (48 atoms, 12 k-points) to 26 s (60 atoms, 2×2×2 k-mesh) on 16 vCPUs, summing to 10 min.", "r²SCAN DFPT permittivity and Born charges with their ground state (12 atoms, 4×4×4 k-mesh, further k-points of its own for the field's response): 16 s on 4 vCPUs (Intel Xeon 6975P-C).", "phono3py and FourPhonon, phonon Boltzmann transport with three-phonon scattering and randomly sampled four-phonon processes, after a fit of force constants to given forces (12 atoms, 686 three-phonon q-points): 2.9 min on 16 vCPUs (AMD EPYC).", "Together these used 5.3 vCPU-hours."]}}